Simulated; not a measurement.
{"formula": "ThRuAsN", "space_group": "P4/nmm", "property": "plasma frequency and Fermi velocity", "method": {"name": "r²SCAN", "program": "The DFT code and BoltzTraP2 26.3.1", "known_error": "In our tests on 28 metals, its plasma frequencies missed the measured ones by 13% in the median and were mostly too high, most of all in the magnets Fe and FeSn, at 1.7 and 2.6 times the measured."}, "notes": ["BoltzTraP2 interpolated the bands from 354 irreducible k-points. The sums over the Fermi surface are at 300 K, without spin–orbit coupling. The plasma frequency is Drude's, unscreened. All electrons are taken to have one mean free path λ, which isn't calculated. Correlations that make electrons heavier are left out."], "values": {"plasma_frequency_eV": 2.6, "rms_fermi_velocity_1e5_m_per_s": 4.3, "resistivity_times_mean_free_path_1e-16_ohm_m2": 34.4, "lowest_plasma_frequency_eV": 0.63, "highest_plasma_frequency_eV": 3.16, "resistivity_times_mean_free_path_along_best_axis_1e-16_ohm_m2": 23.8, "resistivity_times_mean_free_path_along_worst_axis_1e-16_ohm_m2": 318}, "structure": {"origin_choice": 2, "cell": {"a": 4.117, "c": 8.487}, "sites": [["Th", "2c", 0.25, 0.25, 0.3663], ["Ru", "2a", 0.75, 0.25, 0], ["As", "2c", 0.25, 0.25, 0.8494], ["N", "2b", 0.75, 0.25, 0.5]], "relaxed_in": "r²SCAN", "starting_structure": "a calculated one from the Alexandria database"}, "ground_state": {"method": "r²SCAN", "program": "dft", "energy_above_hull_meV_per_atom": 0, "magnetic_order": "none"}, "notes_on_the_results": {"notes": ["The plasma frequency is 3.16 eV in the ab plane and 0.63 along c, with a root mean square of 2.60. On their own k-mesh, these sums have 0.25 states per eV and atom at the Fermi level.", "The resistivity times λ is 23.8 × 10⁻¹⁶ Ω m² in the ab plane and 318 along c, with a harmonic mean of 34.4."]}, "run_times": {"this_property": ["r²SCAN single point with band energies, 2 runs (8 atoms, 294 k-points): 20 s (bands at 65 k-points) and 23 s (bands at 147 k-points) on 4 vCPUs (Intel Xeon).", "r²SCAN single point with band energies, 3 runs (8 atoms, 294 k-points): from 12 s (bands at 320 k-points) to 16 s (bands at 354 k-points) on 16 vCPUs (Intel Xeon), summing to 43 s.", "BoltzTraP2, band interpolation and Boltzmann transport, 3 runs (8 atoms, 6 bands): from 4 s (65 irreducible k-points) to 4 s (354 irreducible k-points) on 4 vCPUs (AMD EPYC), summing to 12 s.", "Together these used 15 vCPU-minutes."]}}